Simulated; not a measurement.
{"formula": "YIr2GeSi", "space_group": "P4/nmm", "property": "optical response and colour of a metal", "method": {"name": "r²SCAN", "program": "dft", "known_error": "In our tests on 21 metals, its reflectance near 633 nm missed the measured one by 4 percentage points in the median, but by 19 to 28 in copper, TiN and AuAl₂, and in an earlier test by 38 in VN."}, "notes": ["The spectrum is that of independent particles, without local fields or spin–orbit coupling. The free electrons' damping isn't calculated, but taken as 0.1 eV. The transitions between bands are smeared by 0.1 eV, and their lifetimes, which would smooth peaks and dips, are left out.", "A reflectance is a flat surface's at normal incidence, and the colour is that of its mirror reflection in daylight. They and ε are means over polarisations. The film is free-standing and has that mean ε, and the sunlight is AM1.5G. The sphere is far smaller than the wavelength, and a value for a range is a mean over photon energy.", "The lowest plasmon is taken as the first energy at which ε₁ rises through zero with an ε₂ under 2, or under 5 if that zero is sharp. The strongest peak of energy loss can lie far higher. Over 8 eV ε₁ often grazes zero, so the plasmon can be many eV wide, and another zero could have counted. Its energy hasn't been tested against measurement."], "structure": {"origin_choice": 2, "cell": {"a": 4.146, "c": 9.936}, "sites": [["Y", "2c", 0.25, 0.25, 0.2507], ["Ir", "2a", 0.75, 0.25, 0], ["Ir", "2c", 0.25, 0.25, 0.6378], ["Ge", "2b", 0.75, 0.25, 0.5], ["Si", "2c", 0.25, 0.25, 0.8725]], "relaxed_in": "r²SCAN", "starting_structure": "a calculated one from the Open Quantum Materials Database"}, "values": {"unscreened_plasma_energy_of_free_electrons_eV": 4.02, "least_unscreened_plasma_energy_over_polarisations_eV": 2.12, "polarisation_of_plasmon_and_onset": "across c", "lowest_plasmon_eV": 19.38, "interband_onset_eV": null, "reflectance_percent": {"450 nm": 45, "550 nm": 48, "633 nm": 57, "650 nm": 57}, "permittivity_at_633_nm": {"ε1": -3.4, "ε2": 17}, "interband_ε2": {"0.5 eV": 39, "0.75 eV": 29, "1 eV": 28, "1.25 eV": 34, "1.5 eV": 24, "2 eV": 16, "3 eV": 11, "5 eV": 8.8}, "plasmonic_quality_−ε1/ε2_at_633_nm": 0.2, "colour_CIELAB": {"L*": 76, "a*": 3, "b*": 5, "C*": 6}, "sunlight_absorbed_by_an_opaque_piece_percent": 45, "daylight_through_a_10_nm_film_percent": 30, "width_of_hyperbolic_range_eV": 0.0, "absorption_of_a_small_sphere_in_water_um2_per_um3": {"400 to 700 nm": 17, "700 to 1350 nm": 5.7}, "mean_interband_ε2_from_800_to_2500_nm": 31}, "ground_state": {"method": "r²SCAN", "program": "dft", "energy_above_hull_meV_per_atom": 0, "magnetic_order": "none"}, "notes_on_the_results": {"notes": ["The free electrons' plasma energy is 4.02 eV (4.7 across c and 2.1 along c). The plasmon is given for light polarised across c, where the crystal conducts best. That polarisation's ε₁ first rises through zero at 1.35 eV, but with an ε₂ of 18 that is too damped to count as a plasmon. The lowest zero that is sharp, or has little loss, is the plasmon at 19.38 eV.", "Up to 8 eV, the mean ε₂ of the transitions between bands has a local peak of 36 at 1.2 eV. For light polarised across c, the ε₂ of the transitions between bands is already over 1 at 0.3 eV, the lowest energy that is looked at, so no onset is given. A clear window, in which it stays under 1 just above the plasmon, is looked for only where the plasmon lies under 5 eV.", "At 633 nm, by axis, ε is 2.0 + 18i across c and −14 + 16i along c. Depending on the polarisation, it reflects 50% across c and 71% along c, a contrast of 21 points.", "The absorption of a small sphere of it in water has no strong, clear peak between 0.5 and 5 eV, but rises to 43 μm² per μm³ by 5 eV. The sphere's plasmon needs ε₁ near −3.5 and a small ε₂.", "From 1.36 eV to 2.60 eV, ε₁ is negative for one polarisation and positive for another, and that is the widest of several such stretches. But to count as hyperbolic it has to be larger in size than ε₂ in both, and no such range is 0.05 eV wide. Within that stretch it comes nearest at 1.57 eV, where ε is 4.8 + 18i across c and −9.9 + 37i along c."]}, "run_times": {"this_property": ["r²SCAN single point with independent-particle optics (10 atoms, 384 k-points, 192-point k-mesh for the optics, 147 bands, k·p interpolation between the k-points): 1.9 min on 4 vCPUs (AMD EPYC)."]}}